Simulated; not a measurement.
{"formula": "SnHSe2", "space_group": "Pm", "property": "orbital make-up of the electronic states", "method": {"name": "r²SCAN+rVV10, with Löwdin's projections of the states", "program": "our DFT code", "known_error": "In our tests on 61 crystals, our DFT code and VASP agreed within 0.05 eV on a centre and 1 point on a share nine times in ten, but another choice of orbitals often changes a share by 10 to 60% of itself, and typically moves a centre by 0.1 eV, or by 0.3 for an early metal's d and 0.7 for a metal's p."}, "notes": ["Our DFT code projects the states on free atoms' orbitals, made orthogonal by Löwdin's method, and our own script averages over energy, so counts and shares are approximate.", "A shell's centre is the mean energy of the middle 80% of its filled states, over all its element's atoms, and its marks are the means around their 10% and 90% points. Its count includes its share of the bonds, so a formally empty shell has one too.", "Energies are from the valence-band top, and states are counted down to −12 eV, or −17 for Sn 5s, Sn 5p and Se 4p. A shell may have gaps between its marks, so its centre is a mean and needn't be a level. Weight in a distant band can pull a mark far out, and the centre too.", "The shares of the highest filled and the lowest empty state are means over any states that are degenerate with them. Those within 0.3 eV can differ, since a flatter band nearby can outweigh that state.", "The rest of the states lies in shells that aren't named, such as most elements' outer s, or in no orbital, as between the atoms.", "These states are calculated without spin–orbit coupling, which would split Se 4p and Sn 5p."], "caution": "The crystal's structure or ground state is in some doubt; see the notes after the results.", "values": {"filled_shells": {"Sn 5s": {"electrons_per_atom": 1.6, "centre_eV": -6.68, "lower_mark_eV": -11.5, "upper_mark_eV": -0.8}, "Sn 5p": {"electrons_per_atom": 1.9, "centre_eV": null, "lower_mark_eV": null, "upper_mark_eV": -2.2}, "H 1s": {"electrons_per_atom": 0.7, "centre_eV": -5.96, "lower_mark_eV": -7.0, "upper_mark_eV": -4.8}, "Se 4p": {"electrons_per_atom": 4.4, "centre_eV": -3.13, "lower_mark_eV": -6.4, "upper_mark_eV": -1.1}}, "shares_within_0.3_eV_of_the_valence_band_top_percent": {"Se 4p": 70, "Sn 5s": 24, "Sn 5p": 3, "H 1s": 1, "the rest": 2}, "shares_within_0.3_eV_of_the_conduction_band_bottom_percent": {"Se 4p": 45, "Sn 5s": 28, "Sn 5p": 16, "the rest": 10}, "shares_of_the_highest_filled_state_percent": {"Se 4p": 67, "Sn 5s": 24, "Sn 5p": 6, "the rest": 3}, "shares_of_the_lowest_empty_state_percent": {"Se 4p": 46, "Sn 5s": 29, "Sn 5p": 14, "the rest": 10}}, "structure": {"cell": {"a": 6.721, "b": 4.143, "c": 7.149, "beta": 91.8}, "sites": [["Sn", "1a", 0, 0, 0], ["Sn", "1b", 0.4281, 0.5, 0.8228], ["H", "2c", 0.6122, 0.2456, 0.268], ["Se", "1a", 0.2636, 0, 0.6499], ["Se", "1a", 0.7507, 0, 0.3522], ["Se", "1b", 0.3019, 0.5, 0.1495], ["Se", "1b", 0.7944, 0.5, 0.779]], "relaxed_in": "r²SCAN+rVV10", "starting_structure": "a calculated one from the Alexandria database"}, "ground_state": {"method": "r²SCAN+rVV10", "program": "our DFT code", "energy_above_hull_meV_per_atom": 130, "magnetic_order": "none"}, "notes_on_the_results": {"notes": ["Part of Sn 5p lies far down, among the s bands, which pull its lower mark down to −13.3 eV, and can pull its centre too, which comes out at −4.92 eV, so neither is given as a value.", "The remaining notes are on the crystal's structure and ground state.", "The crystal's relaxation moved far from the starting structure.", "In r²SCAN+rVV10, a gap as narrow as this crystal's is often half the real one, or less."]}, "run_times": {"this_property": ["Our DFT code, r²SCAN+rVV10 single point with density of states (8 atoms, 270 k-points, 1,008-point k-mesh for the density of states): 25 s on 16 vCPUs (AMD EPYC)."]}}